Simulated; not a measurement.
{"formula": "C12H11F3N6", "space_group": "P-1", "property": "spin–orbit splittings at the band edges", "method": {"name": "r²SCAN with spin–orbit coupling", "program": "dft", "known_error": "In our tests on 11 semiconductors with no atom heavier than tellurium, r²SCAN's split-off energies were typically 5% under the measured ones (in Carrier and Wei, arXiv:cond-mat/0403409), while its gaps are usually too narrow, and its spin splittings have had only one test against measurement (Sakano et al., arXiv:1205.3005)."}, "notes": ["The bands, and so the gap, were made self-consistent with spin–orbit coupling, with no atom moved.", "The crystal has an inversion, which with time reversal keeps every level twofold, so no band's spins are split.", "Coordinates of k are in the reciprocal axes of the conventional cell.", "The remaining notes are on the crystal's structure and ground state.", "In a crystal of molecules, the gap in r²SCAN+rVV10 was typically 35 to 45% narrower than by G₀W₀ in our tests."], "values": {"r²SCAN_gap_without_the_coupling_eV": 3.93, "r²SCAN_gap_with_the_coupling_eV": 3.93, "valence_top_at": "Γ", "conduction_bottom_at": "zone-boundary point k = (0.5, 0, 0)", "valence_spin_splitting_meV": 0, "valence_spin_splitting_coefficient_α_eV_Å": 0, "conduction_spin_splitting_meV": 0, "conduction_spin_splitting_coefficient_α_eV_Å": 0}, "structure": {"cell": {"a": 8.33, "b": 8.706, "c": 10.106, "alpha": 87, "beta": 78.03, "gamma": 67.63}, "sites": [["C", "2i", 0.0145, 0.2272, 0.1857], ["C", "2i", 0.0189, 0.2275, 0.3244], ["C", "2i", 0.072, 0.1475, 0.76], ["C", "2i", 0.1082, 0.3058, 0.7451], ["C", "2i", 0.1002, 0.662, 0.5703], ["C", "2i", 0.1089, 0.6607, 0.885], ["C", "2i", 0.2345, 0.0218, 0.2247], ["C", "2i", 0.3192, 0.9092, 0.8276], ["C", "2i", 0.3258, 0.9282, 0.6079], ["C", "2i", 0.3918, 0.8618, 0.2013], ["C", "2i", 0.413, 0.346, 0.1682], ["C", "2i", 0.4676, 0.7918, 0.628], ["H", "2i", 0.0071, 0.8589, 0.3115], ["H", "2i", 0.018, 0.5882, 0.2371], ["H", "2i", 0.0014, 0.1383, 0.8618], ["H", "2i", 0.18, 0.3135, 0.6433], ["H", "2i", 0.1842, 0.3137, 0.8184], ["H", "2i", 0.2775, 0.9394, 0.9348], ["H", "2i", 0.2788, 0.9807, 0.5174], ["H", "2i", 0.3273, 0.2963, 0.1325], ["H", "2i", 0.3352, 0.4472, 0.2415], ["H", "2i", 0.4298, 0.3016, 0.4409], ["H", "2i", 0.4851, 0.3902, 0.0827], ["N", "2i", 0.154, 0.0936, 0.1231], ["N", "2i", 0.1613, 0.0945, 0.3475], ["N", "2i", 0.1982, 0.5726, 0.4829], ["N", "2i", 0.2107, 0.5699, 0.9436], ["N", "2i", 0.2356, -0.0014, 0.7336], ["N", "2i", 0.461, 0.7826, 0.7652], ["F", "2i", 0.3479, 0.7346, 0.1727], ["F", "2i", 0.4677, 0.8205, 0.3093], ["F", "2i", 0.4834, 0.1313, 0.9054]], "relaxed_in": "r²SCAN+rVV10", "starting_structure": "a measured one from the Crystallography Open Database"}, "ground_state": {"method": "r²SCAN+rVV10", "program": "dft", "energy_above_hull_meV_per_atom": 324, "magnetic_order": "none"}, "notes_on_the_results": {"notes": ["Without the coupling, neither edge is a threefold level that lies clear of the other bands, so no split-off energy is given.", "The remaining notes are on the crystal's structure and ground state.", "Its volume ends 6% smaller than in the measured structure from which it began. The calculation leaves out thermal and zero-point expansion."]}, "run_times": {"this_property": ["r²SCAN single point, 2 runs (64 atoms): 7 s (18 k-points) and 20 s (75 k-points) on 16 vCPUs (AMD EPYC).", "r²SCAN single point with band energies, 2 runs (64 atoms, 18 k-points): 37 s (bands at 45 k-points) and 41 s (bands at 65 k-points) on 16 vCPUs.", "r²SCAN+SOC single point with band energies (64 atoms, 18 k-points, with a search for the band edges over many further k-points): 21 s on 16 vCPUs (AMD EPYC).", "Together these used 34 vCPU-minutes."]}}